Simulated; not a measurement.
{"material": "amorphous SiO₂/largely crystalline HfO₂ with an oxide layer of 75% Cs and 25% Pb", "family": "dipole layers between amorphous silica and largely crystalline hafnia", "design": {"dopant": "Cs", "codopant": "Pb", "share": 25}, "added_cations_1e14_per_cm2": {"Cs": 5.44, "Pb": 1.81}, "method": "Learned potentials made this structure. NEP89 quenched the two films, and PET-MAD relaxed them, and then, with every mass set to 25 u, melted the middle of the stack at 5000 K, held it at 3200 K for 4.5 ps, cooled it to 1400 K in 9 ps and then to 100 K, and relaxed it. r²SCAN at 500 eV (PAW, Γ point, dipole correction) then relaxed it for up to 12 steps, towards 0.12 eV/Å. Atoms tagged 0 stayed where the potentials put them, and those tagged 2 moved as one body. The undoped stacks' and crystalline oxides' values were calculated beforehand in the DFT code, with the same PAW files. A threshold shift is the vacuum step of a blank, which is the same stack with a layer of HfO₂, less this stack's.", "check_against_measurements": "This method missed its check: for six elements, differences between mean shifts were 0.32 V off, where 0.25 was allowed and predicting no change gives 0.44. That supports a large change's direction, and not its size. The other quantities are unchecked. No measured shift was compared for Cs. No measured shift was compared for Pb.", "limits": "There is no silicon channel, gate metal or fixed charge, and the layer was put at the interface by hand. The potentials have no explicit long-range electrostatics. PET-MAD's energies favour large dipoles more than r²SCAN's do, so it probably exaggerates differences between layers. The slab's free faces can set its gap. The melt's height is fixed by an assumed volume for each oxide, which the added thickness mostly repeats.", "note": "This is one small glass. Its step scatters from glass to glass by 0.6 to 1.2 V, depending on the layer, so only the mean of many is a prediction. A state's shares are as the DFT code divides it among the atoms, and another division would give other shares.", "zero_of_the_shifts": "The blank only adds HfO₂ to HfO₂, which should shift nothing, yet its vacuum step lies 0.26 ± 0.05 V from that of the stack with no layer, for an unknown cause. So the zero of these shifts is unsure by about that much, and those from the blank were mostly more negative than the measured ones.", "threshold_shift_of_all_cells_V": {"mean": -2.036, "standard_error": 0.105, "cells": 127, "mean_from_the_stack_with_no_layer": -1.767}, "r2SCAN": {"vacuum_step_hafnia_less_silica_eV": -1.571, "slab_gap_eV": 3.735, "highest_filled_state_shares": {"O": 0.88, "Si": 0.01, "Hf": 0.03, "Cs": 0.03, "Pb": 0.04}, "lowest_empty_state_shares": {"O": 0.37, "Si": 0.02, "Hf": 0.04, "Cs": 0.18, "Pb": 0.4}, "threshold_shift_V": 0.62, "largest_force_left_eV_per_angstrom": 0.085, "dopants": {"Cs": {"effective_coordination_number": 6.37, "oxygen_bond_angstrom": 3.15, "share_of_its_oxygens_on_Si": 0.71, "share_of_its_oxygens_on_Hf": 0.32}, "Pb": {"effective_coordination_number": 3.42, "oxygen_bond_angstrom": 2.337, "share_of_its_oxygens_on_Si": 0.29, "share_of_its_oxygens_on_Hf": 0.71}}, "Si_O_Si_bridges": 46, "oxygens_on_one_Si": 5, "O_O_bonds": 0}, "structure_from_the_learned_potentials": {"cell_angstrom": [10.5, 10.5, 30.0], "elements": "O O O O Si O O Si O O O Si O O Si O O Si O O O O O O O O O O Si O Si O Si O O Si O Si O O O O Si O Si O O Si O O Si Si Si O O Si O O O O O Si Si O Si Si O Si Si Si O O O O O O O O O O Hf Hf Hf Hf Hf O Hf O O Hf Hf O O O O O O O O Hf O O O Hf Hf O Hf O O Hf Hf O Hf O O Hf O O O O O O Hf O O Hf Hf Hf O O Hf Hf Hf O Hf O O O O O O O O O Cs O Cs O O Pb Cs O O Cs Cs Cs Pb", "tags": "0100001010110000100011001011011001110111011010101010100011111110001101102121212122212111221212222211221212211112222121111221121121112222111112211111111111111", "positions_angstrom": [[1.927, 1.31, 7.665], [7.197, 7.857, 9.677], [3.949, 4.829, 5.893], [0.362, 1.265, 5.544], [1.901, 1.433, 6.032], [4.692, 8.739, 5.409], [9.317, 3.526, 14.04], [2.369, 4.428, 6.023], [1.518, 6.024, 10.936], [0.579, 6.617, 7.467], [9.625, 6.684, 9.767], [6.62, 8.951, 12.715], [9.398, 4.539, 7.244], [5.057, 4.369, 8.094], [8.849, 8.543, 6.089], [2.846, 0.21, 5.517], [6.339, 7.584, 11.94], [0.757, 1.27, 8.781], [10.086, 7.746, 5.368], [2.122, 8.178, 5.888], [0.26, 10.399, 12.009], [9.585, 5.146, 11.937], [7.41, 8.107, 5.456], [7.438, 3.297, 8.47], [5.589, 3.265, 10.484], [5.612, 6.641, 6.703], [4.804, 7.913, 9.49], [2.519, 6.627, 13.103], [5.364, 5.053, 6.663], [4.381, 6.336, 11.172], [4.652, 3.246, 11.865], [6.166, 9.104, 7.527], [8.04, 3.655, 6.993], [3.262, 4.202, 11.85], [0.113, 4.496, 9.49], [8.718, 7.946, 9.288], [9.86, 1.13, 7.976], [1.385, 0.213, 10.836], [4.079, 1.716, 11.683], [1.058, 1.831, 10.316], [2.357, 2.89, 5.47], [1.013, 10.199, 9.359], [9.35, 5.062, 13.628], [6.804, 4.389, 6.182], [2.978, 5.824, 11.679], [1.598, 4.3, 7.479], [1.218, 7.876, 15.092], [5.981, 8.136, 6.22], [8.25, 9.444, 12.619], [1.528, 5.65, 5.269], [4.399, 0.223, 11.172], [9.491, 1.085, 6.389], [6.169, 4.138, 9.261], [8.904, 10.156, 5.938], [3.611, 9.394, 7.715], [0.962, 7.053, 5.95], [5.415, 3.403, 13.23], [0.036, 7.934, 12.657], [9.364, 9.06, 10.32], [2.84, 10.157, 11.309], [6.516, 5.566, 9.911], [9.692, 9.131, 11.892], [5.853, 7.028, 10.426], [8.875, 8.168, 7.663], [4.966, 9.235, 8.606], [0.256, 5.11, 7.982], [6.382, 8.838, 14.305], [10.456, 5.62, 10.66], [3.306, 9.262, 6.116], [1.036, 7.088, 13.688], [4.977, 0.015, 9.658], [8.444, 2.309, 6.169], [2.639, 6.556, 24.669], [2.664, 0.517, 20.94], [2.635, 1.306, 24.672], [2.475, 8.841, 17.386], [6.137, 8.996, 24.728], [9.48, 2.608, 20.304], [4.384, 1.346, 22.718], [4.04, 8.317, 19.761], [9.638, 5.184, 23.198], [4.388, 2.599, 24.302], [0.888, 7.848, 24.3], [1.235, 7.336, 17.089], [7.886, 7.849, 24.299], [3.337, 2.983, 16.839], [0.725, 6.58, 20.543], [9.688, 0.191, 21.051], [7.886, 1.348, 22.717], [0.888, 2.598, 24.3], [0.754, 1.671, 20.522], [2.638, 8.996, 24.731], [0.83, 0.361, 18.956], [0.889, 4.07, 22.912], [0.883, 1.347, 22.716], [2.638, 3.747, 24.729], [9.636, 6.553, 24.67], [7.885, 6.598, 22.715], [7.728, 5.16, 19.034], [2.654, 9.672, 19.168], [6.136, 6.555, 24.67], [9.638, 3.744, 24.723], [1.256, 8.452, 19.985], [2.64, 10.434, 23.203], [9.831, 9.381, 19.33], [6.137, 1.306, 24.672], [6.137, 5.185, 23.199], [0.309, 5.707, 14.108], [9.68, 5.335, 21.108], [7.932, 6.391, 20.601], [4.579, 1.375, 20.626], [7.887, 9.321, 22.912], [6.137, 10.435, 23.202], [9.638, 8.993, 24.723], [6.138, 3.746, 24.726], [7.847, 1.373, 20.452], [4.385, 6.596, 22.713], [4.484, 0.192, 18.899], [0.402, 6.074, 18.664], [1.462, 3.177, 19.392], [6.106, 5.295, 21.111], [4.387, 4.069, 22.912], [4.387, 7.847, 24.3], [6.275, 8.57, 17.305], [4.654, 5.352, 18.87], [7.888, 2.599, 24.3], [6.042, 9.251, 19.082], [6.119, 3.884, 19.516], [4.387, 9.319, 22.913], [2.615, 5.768, 20.918], [2.944, 4.115, 18.254], [4.484, 6.543, 20.495], [9.639, 10.434, 23.2], [0.891, 9.321, 22.913], [2.638, 5.184, 23.2], [7.887, 4.071, 22.911], [6.131, 0.05, 20.999], [6.255, 2.603, 21.069], [7.943, 10.189, 19.121], [9.34, 7.793, 20.414], [2.378, 5.703, 17.048], [9.638, 1.302, 24.672], [0.886, 6.595, 22.715], [6.405, 7.66, 20.234], [8.383, 2.223, 11.477], [10.094, 8.56, 17.537], [2.008, 3.386, 14.363], [4.249, 2.964, 19.516], [5.537, 10.092, 12.178], [9.685, 3.995, 18.474], [4.572, 6.605, 15.253], [8.186, 5.984, 14.283], [7.229, 2.407, 18.75], [6.903, 3.576, 15.537], [4.686, 0.375, 15.768], [0.243, 0.263, 15.717], [7.929, 7.957, 15.652]]}, "structure_after_r2SCAN": {"cell_angstrom": [10.5, 10.5, 30.0], "elements": "O O O O Si O O Si O O O Si O O Si O O Si O O O O O O O O O O Si O Si O Si O O Si O Si O O O O Si O Si O O Si O O Si Si Si O O Si O O O O O Si Si O Si Si O Si Si Si O O O O O O O O O O Hf Hf Hf Hf Hf O Hf O O Hf Hf O O O O O O O O Hf O O O Hf Hf O Hf O O Hf Hf O Hf O O Hf O O O O O O Hf O O Hf Hf Hf O O Hf Hf Hf O Hf O O O O O O O O O Cs O Cs O O Pb Cs O O Cs Cs Cs Pb", "tags": "0100001010110000100011001011011001110111011010101010100011111110001101102121212122212111221212222211221212211112222121111221121121112222111112211111111111111", "positions_angstrom": [[1.927, 1.31, 7.665], [7.234, 7.913, 9.7], [3.949, 4.829, 5.893], [0.362, 1.265, 5.544], [1.901, 1.433, 6.032], [4.692, 8.739, 5.409], [9.689, 3.559, 14.048], [2.369, 4.428, 6.023], [1.654, 6.066, 10.612], [0.579, 6.617, 7.467], [9.634, 6.722, 9.81], [6.719, 8.921, 12.632], [9.398, 4.539, 7.244], [5.057, 4.369, 8.094], [8.849, 8.543, 6.089], [2.846, 0.21, 5.517], [6.374, 7.522, 11.925], [0.757, 1.27, 8.781], [10.086, 7.746, 5.368], [2.122, 8.178, 5.888], [0.305, 10.436, 11.974], [9.897, 5.211, 12.001], [7.41, 8.107, 5.456], [7.438, 3.297, 8.47], [5.649, 3.257, 10.433], [5.612, 6.641, 6.703], [4.831, 7.93, 9.516], [2.524, 6.462, 12.872], [5.364, 5.053, 6.663], [4.486, 6.217, 11.067], [4.691, 3.273, 11.773], [6.166, 9.104, 7.527], [8.04, 3.655, 6.993], [3.25, 4.119, 11.612], [0.061, 4.5, 9.485], [8.747, 7.976, 9.274], [9.86, 1.13, 7.976], [1.446, 0.257, 10.821], [4.227, 1.702, 11.728], [1.084, 1.857, 10.301], [2.357, 2.89, 5.47], [1.08, 10.21, 9.357], [9.565, 5.1, 13.672], [6.804, 4.389, 6.182], [3.028, 5.746, 11.449], [1.598, 4.3, 7.479], [1.679, 8.13, 14.706], [5.981, 8.136, 6.22], [8.335, 9.412, 12.49], [1.528, 5.65, 5.269], [4.471, 0.227, 11.146], [9.491, 1.085, 6.389], [6.198, 4.151, 9.225], [8.904, 10.156, 5.938], [3.611, 9.394, 7.715], [0.962, 7.053, 5.95], [5.419, 3.593, 13.121], [0.154, 7.932, 12.455], [9.435, 9.141, 10.203], [2.892, 10.215, 11.33], [6.613, 5.585, 9.821], [9.777, 9.15, 11.77], [5.914, 7.012, 10.384], [8.875, 8.168, 7.663], [4.966, 9.235, 8.606], [0.256, 5.11, 7.982], [6.561, 8.827, 14.217], [10.562, 5.675, 10.611], [3.306, 9.262, 6.116], [1.19, 7.171, 13.516], [4.988, 0.042, 9.617], [8.444, 2.309, 6.169], [3.367, 6.695, 24.194], [3.377, 0.653, 20.478], [3.363, 1.446, 24.197], [3.13, 8.976, 16.947], [6.864, 9.135, 24.253], [10.2, 2.742, 19.786], [5.112, 1.485, 22.243], [4.748, 8.465, 19.334], [10.365, 5.324, 22.723], [5.115, 2.738, 23.827], [1.616, 7.987, 23.825], [1.864, 7.496, 16.66], [8.614, 7.988, 23.824], [4.129, 3.21, 16.435], [1.438, 6.698, 20.082], [10.4, 0.343, 20.592], [8.614, 1.488, 22.242], [1.615, 2.737, 23.826], [1.472, 1.81, 20.038], [3.365, 9.136, 24.256], [1.534, 0.486, 18.494], [1.616, 4.209, 22.437], [1.611, 1.487, 22.241], [3.365, 3.887, 24.254], [10.363, 6.692, 24.195], [8.612, 6.738, 22.24], [8.452, 5.295, 18.568], [3.352, 9.799, 18.716], [6.863, 6.694, 24.195], [10.365, 3.883, 24.248], [1.966, 8.56, 19.512], [3.367, 10.574, 22.728], [10.532, 9.51, 18.898], [6.864, 1.445, 24.197], [6.864, 5.324, 22.724], [0.364, 5.982, 14.269], [10.39, 5.464, 20.649], [8.656, 6.533, 20.133], [5.286, 1.514, 20.148], [8.614, 9.461, 22.437], [6.865, 10.574, 22.727], [10.365, 9.132, 24.248], [6.865, 3.886, 24.252], [8.574, 1.511, 19.971], [5.112, 6.735, 22.238], [5.183, 0.328, 18.436], [1.05, 6.187, 18.223], [2.194, 3.312, 18.933], [6.837, 5.42, 20.643], [5.114, 4.209, 22.437], [5.114, 7.986, 23.825], [6.964, 8.516, 17.01], [5.381, 5.51, 18.416], [8.615, 2.738, 23.825], [6.724, 9.378, 18.686], [6.832, 4.023, 19.063], [5.115, 9.459, 22.438], [3.34, 5.891, 20.443], [3.66, 4.315, 17.842], [5.216, 6.689, 20.038], [10.366, 10.574, 22.725], [1.618, 9.46, 22.438], [3.365, 5.324, 22.724], [8.614, 4.21, 22.436], [6.842, 0.192, 20.542], [6.987, 2.735, 20.599], [8.642, 10.321, 18.667], [10.066, 7.928, 19.995], [3.008, 5.858, 16.608], [10.365, 1.442, 24.198], [1.614, 6.735, 22.24], [7.11, 7.808, 19.863], [8.563, 2.397, 11.358], [10.708, 8.657, 17.136], [2.258, 3.608, 14.348], [4.961, 3.129, 19.096], [5.616, 10.042, 12.1], [10.352, 4.146, 17.943], [5.154, 6.211, 14.489], [8.246, 5.863, 14.21], [7.941, 2.539, 18.281], [7.112, 3.182, 15.342], [4.626, 0.31, 15.152], [0.284, 0.439, 15.249], [8.337, 7.991, 15.351]]}, "run_times": ["melt and quench of 2 cells with the learned potential PET-MAD, 64 runs (157 atoms): 2,016 to 4,639 s each on 4 vCPUs (AMD EPYC, Intel Xeon).", "r²SCAN relaxation, 127 runs (157 atoms): 111 to 1,214 s each on 16 vCPUs (AMD EPYC, Intel Xeon).", "HSE06 single point, 4 runs (157 atoms): 427 to 659 s each on 16 vCPUs (AMD EPYC)."]}